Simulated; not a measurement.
{"step": "Co(CO)3(NO)* → Co(CO)3* + NO*", "face": "CoAl(110)", "about": "Part of a network of reactions for the thermal atomic layer deposition of CoAl on itself. The slab was cut from the crystal at rev-vdW-DF2's lattice (a = 2.839 Å), and is 6.2 Å thick, with its lowest 50% of atoms held and Al and Co outermost. It's the face that NiAl and RhAl have lowest in rev-vdW-DF2, and its surface energy is 5% above that of CoAl's own lowest, (210), at the middle of the film's range of chemical potentials. In rev-vdW-DF2's tests of this slab with Cl, CO and an adatom, a finer k-mesh than the energies' moved an energy of adsorption by up to 0.02 eV (0.8%), a wider cell (where the site was the same) by 0.006 eV (0.3%), and more held layers by 0.04 eV (1.9%), where the percentages are of those energies' mean size. The clean slab has no moment in rev-vdW-DF2, but r²SCAN+rVV10 has a magnetic state that is 41 meV an atom lower, which isn't used.", "method": "Plane-wave PAW DFT in our DFT code. rev-vdW-DF2 made the structures and vibrations, from starts that learned potentials proposed, and r²SCAN+rVV10, optB88-vdW and RPBE are single points on those structures. optB88-vdW is close kin to rev-vdW-DF2, so their agreement shows little, and RPBE has no dispersion, so it binds large fragments too weakly. A star marks what is adsorbed. Each fragment is alone in its cell on a clean face, where a film that grows is crowded and rough. Energies are electronic, with no zero-point energy unless they say so. The slab is Al32Co32, with its lowest 32 atoms held, in a cell of 0.91 nm² by 22.5 Å, with a dipole correction. Its k-mesh is 2×2 shifted for structures and 3×3 shifted for energies, which are extrapolated from a Gaussian smearing of 0.2 eV. Each energy had a search for lower electronic states. rev-vdW-DF2's also tested for a magnet, and the other methods have spin only where it found one. Wavenumbers are with the slab held still, so by the reduced mass the stretch of a bond to one of its atoms is too low, by up to about half where that atom is much the lighter. Reactants and products are each at their lowest found, and apart, from runs that aren't among those timed here. For a metal complex that any cycle doses, a whole silane, H2, O2, O3 and N2O, that is only among the forms in which it lands from the gas. Free molecules and solids were relaxed in rev-vdW-DF2 too, in cells and meshes of their own, and each method has one cutoff for them and the slab. Atoms count as bonded within 1.22 times the sum of their covalent radii plus 0.1 Å, and hollows of different stacking aren't told apart.", "search": "The learned potential PET-MAD began 18 scans and 40 guesses with the bonds half made, and refined the lowest, which it also tried at 24 other places. Another learned potential climbed from 32 copies of the lowest tops. DFT tried 3 of the lowest paths, and a lower one may exist. Moves between sites and conformers are taken to be faster than the step. One calculator jumped between all these structures, which is the likely cause of any warning on its trajectory's energy.", "known_errors": ["Against 15 barriers of small molecules on Ru, Rh, Ir and NiAl, derived from measurements (three are those of functionals that match molecular beams, one of them RPBE), the mean absolute error was 0.41 eV (46% of the mean size) in rev-vdW-DF2, 0.50 (55%) in r²SCAN+rVV10, 0.35 (39%) in optB88-vdW and 0.16 (18%) in RPBE. On average rev-vdW-DF2 put the 7 from the gas 0.56 eV (77%) too low, the 5 splittings on the surface 0.29 eV (31%) too low and the 3 recombinations 0.28 eV (22%) too high. In rev-vdW-DF2, 29 differences between them of over 0.2 eV (0.87 on average) were 58% off, and 86% had the right sign. So rev-vdW-DF2 missed our pass mark (0.2 eV and 25%, with differences under 50% off and 85% right in sign). RPBE met it. Trends between faces are barely tested. No measured case had a halogen, a precursor or a large ligand, or was on Mo or a silicide.", "In all 26 whole reactions that were checked against tabulated enthalpies (of metal halides, carbonyls and RuO₄), all four methods put the way from the gaseous precursor to the film too far uphill, by a mean 1.6 to 1.9 eV a molecule (47% to 57% of the mean size). Their spread doesn't show this error, and how it's shared among the steps is unknown.", "A random 162 steps were searched again on PET-MAD alone, about three times as hard and from another seed. In rev-vdW-DF2 its top was over 0.1 eV lower (about 14% of a typical barrier) in 24, and that much higher in 11. Only 10 of the lower ones were converged saddles that lead to the products, and those were at most 0.5 eV lower.", "As a test of the program alone, VASP made r²SCAN+rVV10 single points on the same structures for 1099 steps of smaller fragments without spin. Its barriers differed from our DFT code's by a mean 0.004 eV (0.6% of their mean size), and by at most 0.03."], "outcome": "In DFT a rough band between a minimum of the reactants and one of the products showed no saddle above both, so the top is the highest minimum on it.", "top_above_the_reactants_eV": {"rev-vdW-DF2": 0.12, "r²SCAN+rVV10": 0.08, "optB88-vdW": 0.14, "RPBE": 0.07, "range": "0.07 eV, 68% of their mean size (0.06 eV without RPBE)"}, "top_above_the_free_molecule_eV": {"rev-vdW-DF2": -2.73, "r²SCAN+rVV10": -3.12, "optB88-vdW": -2.73, "RPBE": -1.03, "range": "2.09 eV, 87% of their mean size (0.39 eV without RPBE)", "signs": "agree"}, "reaction_energy_eV": {"rev-vdW-DF2": -0.86, "r²SCAN+rVV10": -0.86, "optB88-vdW": -0.71, "RPBE": -1.07, "range": "0.36 eV, 41% of their mean size (0.15 eV without RPBE)", "signs": "agree"}, "rates": {"about": "By transition-state theory, at kT/h over the highest in free energy of the top and the two sides, with no tunnelling, diffusion or count of equivalent paths. Where two fragments meet, a constant is per site, and is to be multiplied by both coverages. The adsorbate's atoms vibrate harmonically on a rigid slab, with imaginary modes and those under 50 cm⁻¹ raised to that, which understates the entropy of what is loosely bound.", "°C": [200, 300, 400], "forward": {"rev-vdW-DF2_zero_point_change_to_the_top_eV": 0.0, "rev-vdW-DF2_prefactor_over_the_top_at_300_°C_per_s": "1.7e+13", "log10_rate_constant_per_s": {"rev-vdW-DF2": [11.9, 12.2, 12.4], "r²SCAN+rVV10": [12.3, 12.5, 12.7], "optB88-vdW": [11.6, 12.0, 12.3], "RPBE": [12.4, 12.6, 12.8], "range": [0.8, 0.6, 0.5], "range_without_RPBE": [0.7, 0.5, 0.4]}}, "backward": {"rev-vdW-DF2_zero_point_change_to_the_top_eV": -0.02, "rev-vdW-DF2_prefactor_over_the_top_at_300_°C_per_s": "1.1e+13", "log10_rate_constant_per_s": {"rev-vdW-DF2": [2.7, 4.6, 5.9], "r²SCAN+rVV10": [3.1, 4.9, 6.2], "optB88-vdW": [4.0, 5.7, 6.8], "RPBE": [1.0, 3.2, 4.7], "range": [3.0, 2.5, 2.1], "range_without_RPBE": [1.3, 1.1, 0.9]}}, "from_the_gas": {"about": "Of an ideal gas that is trapped at every collision, and then either leaves or takes this step, on 15 sites a nm².", "collisions_per_site_and_s_at_10_Pa": [6100.0, 5600.0, 5100.0], "log10_chance_per_collision": {"rev-vdW-DF2": [0.0, 0.0, 0.0], "r²SCAN+rVV10": [0.0, 0.0, 0.0], "optB88-vdW": [0.0, 0.0, 0.0], "RPBE": [0.0, 0.0, 0.0], "range": [0.0, 0.0, 0.0], "range_without_RPBE": [0.0, 0.0, 0.0]}}}, "in_rev-vdW-DF2": {"apart": {"Co(CO)3(NO)*": "Co to 2 Al and 2 Co; C to 1 Co; N to 1 Al and 1 Co; O to 1 Al and 1 Co", "Co(CO)3*": "Co to 1 Al and 2 Co; C to 1 Co (×2)", "NO*": "N to 2 Co"}, "along_the_path": {"before": {"eV_against_the_top_on_the_structures_mesh": -0.13, "parting_Co1–N8_Å": 1.98, "bonded": "Co to 2 Al and 2 Co; C to 1 Co; N to 1 Al and 1 Co; O to 1 Al and 1 Co"}, "top": {"eV_against_the_top_on_the_structures_mesh": 0.0, "parting_Co1–N8_Å": 2.69, "bonded": "Co to 2 Al and 2 Co; C to 1 Co; N to 1 Al and 2 Co; O to 1 Al and 1 Co"}, "after": {"eV_against_the_top_on_the_structures_mesh": 0.0, "parting_Co1–N8_Å": 2.69, "bonded": "Co to 2 Al and 2 Co; C to 1 Co; N to 1 Al and 2 Co; O to 1 Al and 1 Co"}}, "at_the_top": {"bonds_to_the_slab_Å": {"Co1–Co(s)": [2.46, 2.49], "Co1–Al(s)": [2.59, 2.69], "C2–Co(s)": [1.88], "N8–Co(s)": [1.83, 2.02], "N8–Al(s)": [1.98], "O9–Co(s)": [1.98], "O9–Al(s)": [2.01]}, "own_bonds_Å": {"Co1–C2": 1.88, "C2–O3": 1.19, "Co1–C4": 1.77, "C4–O5": 1.15, "Co1–C6": 1.77, "C6–O7": 1.15, "N8–O9": 1.41}, "bader_charge_e": -2.19, "bader_charges_e": {"Co1": 0.18, "C2": 0.69, "O3": -1.11, "C4": 0.88, "O5": -1.1, "C6": 0.89, "O7": -1.1, "N8": -0.75, "O9": -0.78}, "work_function_eV": {"clean": 5.0, "with_it": 5.7}, "d_band_centre_of_the_bonded_atoms_when_clean_eV": -0.72, "largest_move_of_a_slab_atom_Å": 0.22, "wavenumbers_cm-1": "35 47 55 72 80 86 113 165 208 226 263 324 353 361 363 392 430 444 485 494 507 524 545 810 1761 1977 2010", "structure_Å": "Co1 0.00 0.00 1.79; C2 1.18 1.46 1.78; O3 1.71 2.13 2.60; C4 -1.24 0.66 2.87; O5 -1.97 1.06 3.67; C6 0.81 -1.06 2.95; O7 1.27 -1.72 3.78; N8 -1.74 -1.92 1.07; O9 -1.29 -3.19 1.48; Al(s) -1.53 1.17 0.05; Al(s) 1.75 -1.15 0.10; Co(s) 0.99 1.25 -0.09; Co(s) -0.68 -1.23 -0.26; Al(s) -3.30 -1.10 0.16; Co(s) -2.34 -3.38 -0.19; Al(s) 0.19 -3.56 0.18"}}, "doubts": ["Some of these results are doubtful; see the notes after them."], "notes_on_the_results": {"doubts": ["The top had the program's warning on its electronic state: unconfirmed nonmagnetic state."]}, "run_times": ["a search for a fragment's poses with the learned potential PET-MAD (73 atoms): 1,857 s on 16 vCPUs (AMD EPYC).", "a search for a step's saddles with the learned potential PET-MAD (73 atoms): 1,372 s on 16 vCPUs (AMD EPYC).", "rev-vdW-DF2 search for a saddle and its ends in our DFT code, with the learned potential PET-MAD choosing the steps, 2 runs (73 atoms): 934 to 1,387 s each on 16 vCPUs (AMD EPYC, Intel Xeon).", "rev-vdW-DF2 relaxation of a slab in our DFT code (64 atoms): 17 s on 16 vCPUs (AMD EPYC).", "rev-vdW-DF2 single point on a slab in our DFT code, with a search for lower electronic states, 3 runs (64 to 73 atoms): 11 to 1,079 s each on 16 vCPUs (AMD EPYC).", "r²SCAN+rVV10 single point on a slab in our DFT code, with a search for lower electronic states, 2 runs (64 to 73 atoms): 62 to 90 s each on 16 vCPUs (AMD EPYC).", "optB88-vdW single point on a slab in our DFT code, with a search for lower electronic states, 2 runs (64 to 73 atoms): 23 to 58 s each on 16 vCPUs (AMD EPYC).", "RPBE single point on a slab in our DFT code, with a search for lower electronic states, 2 runs (64 to 73 atoms): 15 to 42 s each on 16 vCPUs (AMD EPYC, Intel Xeon).", "searches for saddles and their ends with a learned potential, and not DFT (73 atoms): 28 s on one shared H100.", "rev-vdW-DF2 force constants of an adsorbate by finite differences in our DFT code, 2 runs (73 atoms): 244 to 518 s each on 16 vCPUs (AMD EPYC)."]}